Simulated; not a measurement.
{"step": "RuO(OH)* → RuO2* + H*", "face": "RuAl(110)", "about": "Part of a network of reactions for the thermal atomic layer deposition of RuAl on itself. The slab was cut from the crystal at rev-vdW-DF2's lattice (a = 2.993 Å), and is 6.3 Å thick, with its lowest 50% of atoms held and Al and Ru outermost. In rev-vdW-DF2 its surface energy is 42% above that of the lowest face that was tried, (100), at chemical potentials midway between those of the film's equilibria with its two neighbouring solids. In rev-vdW-DF2's tests of this slab with Cl, CO and an adatom, a finer k-mesh than the energies' moved an energy of adsorption by up to 0.007 eV (0.4%), a wider cell (where the site was the same) by 0.01 eV (0.6%), and more held layers by 0.05 eV (2.7%), where the percentages are of those energies' mean size. The clean slab has no moment in rev-vdW-DF2, but r²SCAN+rVV10 has a magnetic state that is 1 meV an atom lower, which isn't used.", "method": "Plane-wave PAW DFT in our DFT code. rev-vdW-DF2 made the structures and vibrations, from starts that learned potentials proposed, and r²SCAN+rVV10, optB88-vdW and RPBE are single points on those structures. optB88-vdW is close kin to rev-vdW-DF2, so their agreement shows little, and RPBE has no dispersion, so it binds large fragments too weakly. A star marks what is adsorbed. Each fragment is alone in its cell on a clean face, where a film that grows is crowded and rough. Energies are electronic, with no zero-point energy unless they say so. The slab is Al32Ru32, with its lowest 32 atoms held, in a cell of 1.01 nm² by 22.5 Å, with a dipole correction. Its k-mesh is 2×2 shifted for structures and 3×3 for energies, which are extrapolated from a Gaussian smearing of 0.2 eV. Each energy had a search for lower electronic states. rev-vdW-DF2's also tested for a magnet, and the other methods have spin only where it found one. Wavenumbers are with the slab held still, so by the reduced mass the stretch of a bond to one of its atoms is too low, by up to about half where that atom is much the lighter. Reactants and products are each at their lowest found, and apart, from runs that aren't among those timed here. Atoms count as bonded within 1.22 times the sum of their covalent radii plus 0.1 Å, and hollows of different stacking aren't told apart.", "search": "The learned potential PET-MAD began 18 scans and 40 guesses with the bonds half made, and refined the lowest, which it also tried at 24 other places. Another learned potential climbed from 32 copies of the lowest tops. DFT tried 4 of the lowest paths, and a lower one may exist. Moves between sites and conformers are taken to be faster than the step. One calculator jumped between all these structures, which is the likely cause of any warning on its trajectory's energy.", "known_errors": ["Against 15 barriers of small molecules on Ru, Rh, Ir and NiAl, derived from measurements (three are those of functionals that match molecular beams, one of them RPBE), the mean absolute error was 0.41 eV (46% of the mean size) in rev-vdW-DF2, 0.50 (55%) in r²SCAN+rVV10, 0.35 (39%) in optB88-vdW and 0.16 (18%) in RPBE. On average rev-vdW-DF2 put the 7 from the gas 0.56 eV (77%) too low, the 5 splittings on the surface 0.29 eV (31%) too low and the 3 recombinations 0.28 eV (22%) too high. In rev-vdW-DF2, 29 differences between them of over 0.2 eV (0.87 on average) were 58% off, and 86% had the right sign. So rev-vdW-DF2 missed our pass mark (0.2 eV and 25%, with differences under 50% off and 85% right in sign). RPBE met it. Trends between faces are barely tested. No measured case had a halogen, a precursor or a large ligand, or was on Mo or a silicide.", "In all 26 whole reactions that were checked against tabulated enthalpies (of metal halides, carbonyls and RuO₄), all four methods put the way from the gaseous precursor to the film too far uphill, by a mean 1.6 to 1.9 eV a molecule (47% to 57% of the mean size). Their spread doesn't show this error, and how it's shared among the steps is unknown.", "A random 162 steps were searched again on PET-MAD alone, about three times as hard and from another seed. In rev-vdW-DF2 its top was over 0.1 eV lower (about 14% of a typical barrier) in 24, and that much higher in 11. Only 10 of the lower ones were converged saddles that lead to the products, and those were at most 0.5 eV lower.", "As a test of the program alone, VASP made r²SCAN+rVV10 single points on the same structures for 1099 steps of smaller fragments without spin. Its barriers differed from our DFT code's by a mean 0.004 eV (0.6% of their mean size), and by at most 0.03."], "outcome": "The top is a saddle that was converged on DFT's forces, with a negative curvature along its mode. DFT relaxations from its two sides gave the structures before and after it. Those could stop at 0.05 eV/Å, so either may be a shelf and no true minimum.", "top_above_the_reactants_eV": {"rev-vdW-DF2": 0.9, "r²SCAN+rVV10": 0.98, "optB88-vdW": 1.0, "RPBE": 0.93, "range": "0.10 eV, 10% of their mean size (0.10 eV without RPBE)"}, "reaction_energy_eV": {"rev-vdW-DF2": -0.14, "r²SCAN+rVV10": -0.29, "optB88-vdW": -0.11, "RPBE": 0.03, "range": "0.32 eV, 225% of their mean size (0.18 eV without RPBE)", "signs": "too near zero to tell"}, "rates": {"about": "By transition-state theory, at kT/h over the highest in free energy of the top and the two sides, with no tunnelling, diffusion or count of equivalent paths. Where two fragments meet, a constant is per site, and is to be multiplied by both coverages. The adsorbate's atoms vibrate harmonically on a rigid slab, with imaginary modes and those under 50 cm⁻¹ raised to that, which understates the entropy of what is loosely bound.", "°C": [200, 300, 400], "forward": {"rev-vdW-DF2_zero_point_change_to_the_top_eV": -0.2, "rev-vdW-DF2_prefactor_over_the_top_at_300_°C_per_s": "9.5e+12", "log10_rate_constant_per_s": {"rev-vdW-DF2": [5.4, 6.8, 7.8], "r²SCAN+rVV10": [4.6, 6.1, 7.2], "optB88-vdW": [4.4, 6.0, 7.1], "RPBE": [5.2, 6.6, 7.6], "range": [1.0, 0.8, 0.7], "range_without_RPBE": [1.0, 0.8, 0.7]}}, "backward": {"rev-vdW-DF2_zero_point_change_to_the_top_eV": -0.07, "rev-vdW-DF2_prefactor_over_the_top_at_300_°C_per_s": "1.4e+13", "log10_rate_constant_per_s": {"rev-vdW-DF2": [2.6, 4.5, 5.9], "r²SCAN+rVV10": [0.2, 2.5, 4.2], "optB88-vdW": [1.9, 3.9, 5.3], "RPBE": [4.2, 5.9, 7.0], "range": [4.0, 3.4, 2.8], "range_without_RPBE": [2.4, 2.0, 1.7]}}}, "in_rev-vdW-DF2": {"apart": {"RuO(OH)*": "Ru to 3 Al and 2 Ru; O to 1 Al; O to 1 Al and 1 Ru", "RuO2*": "Ru to 2 Al and 2 Ru; O to 1 Al and 1 Ru; O to 2 Al and 1 Ru", "H*": "H to 2 Ru"}, "along_the_path": {"before": {"eV_against_the_top_on_the_structures_mesh": -0.69, "parting_O2–H3_Å": 0.98, "bonded": "Ru to 2 Al and 2 Ru; O to 1 Al; O to 1 Al and 1 Ru"}, "top": {"eV_against_the_top_on_the_structures_mesh": 0.0, "parting_O2–H3_Å": 1.36, "bonded": "Ru to 2 Al and 2 Ru; O to 1 Al; H to 1 Al and 1 Ru; O to 1 Al and 1 Ru"}, "after": {"eV_against_the_top_on_the_structures_mesh": -0.73, "parting_O2–H3_Å": 2.58, "bonded": "Ru to 2 Al and 2 Ru; O to 1 Al; H to 1 Ru; O to 2 Al and 1 Ru"}}, "at_the_top": {"bonds_to_the_slab_Å": {"Ru1–Ru(s)": [2.31, 2.45], "Ru1–Al(s)": [2.5, 3.02], "O2–Al(s)": [1.98], "H3–Ru(s)": [1.91], "H3–Al(s)": [2.03], "O4–Al(s)": [1.83], "O4–Ru(s)": [2.11]}, "own_bonds_Å": {"Ru1–O2": 1.9, "Ru1–O4": 2.04}, "bader_charge_e": -1.82, "bader_charges_e": {"Ru1": 0.38, "O2": -1.04, "H3": 0.08, "O4": -1.24}, "work_function_eV": {"clean": 4.91, "with_it": 5.13}, "d_band_centre_of_the_bonded_atoms_when_clean_eV": -0.83, "largest_move_of_a_slab_atom_Å": 0.21, "wavenumbers_cm-1": "1238i 117 138 192 214 262 318 446 476 630 667 962", "structure_Å": "Ru1 0.00 0.00 1.70; O2 -1.40 1.24 2.05; H3 -1.57 2.44 1.43; O4 0.79 -1.87 1.47; Al(s) -1.71 0.90 0.12; Al(s) 2.02 -1.62 0.15; Ru(s) 1.12 0.98 -0.06; Ru(s) -0.72 -1.62 0.01; Ru(s) -2.46 3.33 -0.01"}}, "run_times": ["a search for a fragment's poses with the learned potential PET-MAD (68 atoms): 357 s on 16 vCPUs (AMD EPYC).", "a search for a step's saddles with the learned potential PET-MAD (68 atoms): 574 s on 16 vCPUs (AMD EPYC).", "rev-vdW-DF2 search for a saddle and its ends in our DFT code, with the learned potential PET-MAD choosing the steps, 2 runs (68 atoms): 501 to 735 s each on 16 vCPUs (AMD EPYC).", "rev-vdW-DF2 relaxation of a slab in our DFT code (64 atoms): 22 s on 16 vCPUs (AMD EPYC).", "rev-vdW-DF2 single point on a slab in our DFT code, with a search for lower electronic states, 3 runs (64 to 68 atoms): 40 to 566 s each on 16 vCPUs (Intel Xeon).", "r²SCAN+rVV10 single point on a slab in our DFT code, with a search for lower electronic states, 2 runs (64 to 68 atoms): 60 to 176 s each on 16 vCPUs (AMD EPYC).", "optB88-vdW single point on a slab in our DFT code, with a search for lower electronic states, 2 runs (64 to 68 atoms): 27 to 61 s each on 16 vCPUs (AMD EPYC, Intel Xeon).", "RPBE single point on a slab in our DFT code, with a search for lower electronic states, 2 runs (64 to 68 atoms): 22 to 42 s each on 16 vCPUs (Intel Xeon).", "searches for saddles and their ends with a learned potential, and not DFT (68 atoms): 7 s on one shared H100.", "rev-vdW-DF2 force constants of an adsorbate by finite differences in our DFT code (68 atoms): 264 s on 16 vCPUs (AMD EPYC)."]}